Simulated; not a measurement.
{"formula": "Cr3RuRh2", "space_group": "P4/mmm", "property": "electric field gradients and quadrupole couplings", "method": {"name": "r²SCAN", "program": "dft", "known_error": "In our tests on 74 crystals, none a known magnet or with a U, 83 quadrupole couplings lay typically 10% from the measured ones, but small ones can be far off, and in four salts with nearly degenerate d orbitals Fe's Mössbauer splittings were mostly 1.6 to 3 times too large."}, "notes": ["The gradients are for atoms at rest. Vzz is the tensor's principal value of largest size. A coupling is the size of eQVzz/h, for the isotope's tabulated quadrupole moment Q (Stone, IAEA, INDC(NDS)-0833, 2021). A site's number counts its element's sites in the structure's order.", "The gradients are those of the magnetic state, whose order, uneven filling of the orbitals or slight distortion can give a site a gradient or an asymmetry that the structure's symmetry forbids. Where it makes a site's atoms differ, the largest is given. An NQR line leaves out the hyperfine field of that order, which would split it.", "The remaining notes are on the crystal's structure and ground state.", "r²SCAN puts the magnetic metals Cr, Fe and Co too low in energy beside many of their compounds, so one that has been made can seem unstable, most of all where that element is among its competing phases.", "r²SCAN can give a metal moments that are too large, or that the real one lacks, and can choose the wrong order.", "r²SCAN's large moments on Cr made several metals' volumes over 5% too large in our tests."], "caution": "Some of these results are doubtful; see the notes after them.", "structure": {"cell": {"a": 2.714, "c": 11.007}, "sites": [["Cr", "1a", 0, 0, 0], ["Cr", "2g", 0, 0, 0.3341], ["Ru", "1d", 0.5, 0.5, 0.5], ["Rh", "2h", 0.5, 0.5, 0.1677]], "relaxed_in": "r²SCAN", "starting_structure": "a calculated one from the Alexandria database"}, "values": {"sites": {"Cr1": {"Vzz_1e21_V_per_m2": -0.7, "asymmetry": 0.0, "Vzz_axis": "along c", "isotope": "53Cr", "quadrupole_coupling_size_MHz": 2.54, "highest_NQR_line_MHz": 1.27}, "Cr2": {"Vzz_1e21_V_per_m2": -0.68, "asymmetry": 0.0, "Vzz_axis": "along c", "isotope": "53Cr", "quadrupole_coupling_size_MHz": 2.48, "highest_NQR_line_MHz": 1.24}, "Ru": {"Vzz_1e21_V_per_m2": 2.11, "asymmetry": 0.0, "isotope": "101Ru", "quadrupole_coupling_size_MHz": 23.5, "highest_NQR_line_MHz": 7.05}, "Rh": {"Vzz_1e21_V_per_m2": 3.18, "asymmetry": 0.0}}}, "ground_state": {"method": "r²SCAN", "program": "dft", "energy_above_hull_meV_per_atom": 66, "magnetic_order": "antiferromagnetic"}, "notes_on_the_results": {"notes": ["At Cr1, a coarser mesh of k-points changes the gradient by 7%.", "At Cr2, a coarser mesh of k-points changes the gradient by 8%.", "By Löwdin's projections, Cr1's d orbitals hold 4.95 electrons, and dxy + dx²−y² − (dxz + dyz)/2 − dz² is +0.06, with z along the axis of Vzz; Cr2's d orbitals hold 4.97 electrons, and dxy + dx²−y² − (dxz + dyz)/2 − dz² is +0.05, with z along the axis of Vzz. These counts move charge from anions to cations, so they compare only between sites with like neighbours, and to about 0.03 electron. A positive imbalance makes Vzz more positive, but uneven p orbitals, which aren't counted, often outweigh it.", "At Ru and Rh, a coarser mesh of k-points may change the gradient by up to a quarter, or by 0.04 × 10²¹ V/m² where it is small."]}, "run_times": {"this_property": ["r²SCAN single point with electric field gradients, 2 runs (12 atoms, spin-polarised): 13 s (588 k-points) and 56 s (1,152 k-points) on 16 vCPUs.", "r²SCAN single point (12 atoms, 588 k-points, spin-polarised): 29 s on 16 vCPUs (Intel Xeon).", "Together these used 26 vCPU-minutes."]}}